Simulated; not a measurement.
{"material": "amorphous Ge₃₈As₂₁Se₄₁", "nominal_atomic_percent": {"As": 21.0, "Ge": 38.0, "Se": 41.0}, "how_its_cells_were_made": "A learned potential (a NEP) cooled 6 melts of about 100 atoms (starting temperature 1200 K) at 0.7 K/ps, under 0.3 GPa, and another, PET-MAD, annealed them. VASP, in r²SCAN+rVV10 without spin, then relaxed each glass's atoms and volume at 0 K. The melts were cooled under a load, which was chosen to bring six trial glasses near their measured densities. So fast a quench leaves more disorder than a real glass has, and the composition may really crystallise or unmix.", "cell": "Number 1 of 6. One cell's values scatter about the glass's.", "atoms_in_the_cell": {"As": 20, "Ge": 37, "Se": 40}, "structure": {"method": "A learned potential's quench, last relaxed in r²SCAN+rVV10 by our DFT code.", "cubic_cell_side_angstrom": 13.727, "positions_angstrom": {"As": [[4.06, 8.49, 5.13], [1.29, 2.15, 0.67], [3.86, 11.87, 7.08], [4.35, 6.37, 3.99], [5.16, 11.33, 1.56], [8.05, 8.65, 0.27], [10.52, 12.0, 12.35], [12.59, 4.49, 2.77], [0.05, 7.84, 3.92], [0.76, 5.99, 2.44], [13.19, 7.07, 6.13], [8.24, 0.9, 3.79], [8.9, 11.36, 5.38], [0.76, 11.08, 5.01], [10.64, 9.6, 5.7], [7.33, 10.6, 7.17], [9.41, 2.81, 2.82], [12.23, 10.36, 13.1], [12.67, 5.3, 9.93], [7.58, 4.39, 2.3]], "Ge": [[11.59, 7.96, 12.52], [11.86, 12.39, 9.37], [13.63, 0.18, 0.27], [8.36, 10.98, 13.09], [10.92, 3.74, 12.65], [3.86, 7.24, 11.94], [6.89, 5.35, 4.67], [2.45, 8.35, 7.05], [2.07, 9.27, 3.98], [7.05, 5.73, 13.08], [6.5, 1.29, 13.56], [9.7, 7.62, 10.64], [2.77, 9.86, 9.89], [13.44, 2.04, 11.04], [1.38, 12.9, 3.4], [9.41, 8.13, 4.14], [12.11, 5.12, 5.13], [0.59, 7.0, 10.58], [9.94, 8.55, 1.79], [5.34, 13.26, 10.77], [12.51, 10.01, 4.0], [4.29, 7.59, 1.87], [5.91, 1.8, 4.27], [1.59, 5.94, 6.74], [6.3, 9.09, 1.92], [3.5, 2.37, 11.7], [2.17, 5.27, 4.37], [0.4, 2.59, 2.94], [9.28, 5.16, 7.62], [10.13, 13.13, 6.58], [0.15, 4.28, 8.03], [8.71, 11.06, 9.15], [3.81, 0.24, 3.93], [6.89, 2.57, 10.08], [11.11, 13.6, 0.45], [6.68, 5.5, 9.62], [11.56, 10.4, 1.75]], "Se": [[0.95, 12.0, 1.14], [7.25, 12.45, 0.92], [10.81, 10.02, 9.27], [1.1, 2.38, 9.14], [2.67, 12.14, 9.22], [9.16, 1.49, 5.91], [5.8, 3.6, 12.16], [9.66, 1.89, 0.46], [2.42, 2.92, 4.16], [4.32, 8.68, 8.6], [2.47, 9.13, 1.65], [11.13, 6.69, 8.73], [2.68, 5.86, 10.42], [5.58, 3.1, 2.23], [3.85, 5.95, 0.21], [10.54, 12.44, 2.45], [11.05, 6.72, 0.84], [0.51, 13.65, 11.67], [12.43, 12.94, 6.95], [7.63, 0.54, 11.4], [3.25, 9.54, 12.19], [7.09, 8.71, 4.19], [6.12, 3.5, 5.99], [0.04, 3.62, 12.91], [5.18, 11.87, 3.88], [9.69, 5.76, 5.05], [6.13, 7.38, 11.29], [0.17, 7.29, 12.86], [4.21, 0.33, 13.01], [13.14, 0.63, 3.73], [7.73, 7.03, 7.96], [8.8, 5.2, 11.28], [12.18, 3.3, 6.64], [0.51, 9.12, 9.47], [3.06, 0.23, 6.3], [4.57, 1.68, 9.5], [7.22, 10.66, 10.96], [9.47, 13.35, 8.92], [6.16, 12.68, 7.49], [11.1, 2.12, 10.77]]}}, "density": {"method": "The volume that VASP's r²SCAN+rVV10 gave after the learned potential's quench.", "known_error": "It was about 4% under the measured density in 32 chalcogenide glasses and films.", "g_per_cm3": 4.71}, "thermal_conductivity": {"method": "Calculated by the harmonic theory of Allen and Feldman, in r²SCAN+rVV10 without spin, by our plane-wave PAW DFT code. That relaxed the cell's atoms again at its volume, to 0.003 eV/Å, and found its force constants by perturbation theory, at 300 eV and Γ. They were interpolated to 4×4×4 wavevectors. The long-ranged forces of the Born charges are left out in this cell, and the levels there are smeared by 0.05 eV. A mode's diffusivity sums its couplings to the others by the heat flux, and we gave that sum's delta function a Gaussian's standard deviation of 0.45 meV, which is four spacings of the lower half of the modes. The modes have Bose–Einstein statistics, and the structure is frozen at every temperature. Anharmonicity, the long free paths of sound waves, any electrons' heat and a film's interfaces are left out.", "known_error": "It usually reads low, and it failed its check on changes. For about 35 chalcogenide glasses and films at room temperature, it gave a median of about 0.75 of the measured value, and 0.6 to 1.15 for eight in ten. Most bulk selenides read about 0.7, as did Ge₂Sb₂Te₅, the best-measured film, while one laboratory's films and two Te-rich glasses mostly read high. It followed the changes among bulk Ge–Ga–Se glasses, but among like tellurides it did worse than assuming none. Other temperatures are unchecked, and many such glasses soften or crystallise below 600 K.", "at_300_k_w_per_m_k": 0.181, "along_x_y_and_z_at_300_k_w_per_m_k": [0.183, 0.177, 0.183], "by_temperature_w_per_m_k": {"100 K": 0.162, "150 K": 0.173, "200 K": 0.178, "250 K": 0.18, "300 K": 0.181, "400 K": 0.183, "500 K": 0.183, "600 K": 0.184}, "notes_on_the_results": {"cautions": ["Its response to a field was very uneven, or off by over 10% by the program's estimate, so it was run again without the field."]}}, "run_times": ["r²SCAN+rVV10 relaxation, perturbation theory with a field and Allen–Feldman sums in our DFT code (97 atoms): 805 s on 16 vCPUs (AMD EPYC).", "r²SCAN+rVV10 relaxation, perturbation theory and Allen–Feldman sums in our DFT code (97 atoms): 746 s on 16 vCPUs (AMD EPYC)."]}